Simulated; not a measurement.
{"formula": "Sn4TeSe3", "space_group": "Pm", "property": "relaxed structure and formation energy", "method": {"name": "r²SCAN+rVV10", "program": "our DFT code", "known_error": "On compounds with a large volume per atom in our tests, it missed measured formation enthalpies by 0.06 eV per atom and volumes by 1.7% on average. Its competing phases and elements may have used one too. Put on one zero, their energies agreed within 0.13 meV per atom in nine of ten, but about one magnetic run in fifty ended in another state."}, "notes": ["The values with spin–orbit coupling rest on a further run, with no atom moved. All the others leave it out. In our tests on six compounds, our DFT code and VASP differed by 0.01 eV per atom on average in the coupling's effect on the formation energy.", "The hull is built from a list of measured and predicted phases of these elements, in the same method. Most of those were relaxed by a learned potential and then loosely by DFT, which in a few left the potential's cell as it was.", "A label such as Sn1 counts that element's sites, in the structure's order.", "The formation energy is relative to grey Sn, trigonal Te and trigonal Se."], "caution": "Some of these results are doubtful; see the notes after them.", "values": {"formation_energy_eV_per_atom": -0.388, "energy_above_hull_meV_per_atom": 41, "cohesive_energy_eV_per_atom": 3.45, "band_gap_eV": 0.0, "states_at_fermi_level_per_eV_per_atom": 0.006, "unenhanced_sommerfeld_coefficient_mJ_per_K2_per_mol_of_atoms": 0.015, "density_g_per_cm3": 6.15, "volume_Å3_per_atom": 28.35, "magnetic_order": "none", "formation_energy_with_spin_orbit_eV_per_atom": -0.378, "band_gap_with_spin_orbit_eV": 0.0, "states_at_fermi_level_with_spin_orbit_per_eV_per_atom": 0.005, "dimensions_of_bonding": 3, "is_polar": true, "nearest_neighbours_Å": {"Sn–Se": 2.85, "Sn–Te": 3.05}, "neighbours": {"Sn1 and Sn2": "5 Se at 2.90 to 3.21 Å and 1 Te at 3.05 to 3.19 Å [SnSe₅Te octahedron, uneven bonds, angles 84 to 95°]", "Sn3": "4 Se (1 at 2.85, 2 at 3.04 and 1 at 3.25 Å) and 2 Te at 3.07 Å [SnSe₄Te₂ octahedron, uneven bonds, angles 86 to 93°]", "Sn4": "4 Se (1 at 2.85, 2 at 2.93 and 1 at 3.28 Å) and 2 Te at 3.17 Å", "Te": "6 Sn at 3.05 to 3.19 Å", "Se1": "6 Sn at 2.92 to 3.06 Å", "Se2 and Se3": "6 Sn at 2.85 to 3.28 Å"}, "lowest_mixture_of_other_formulas": [{"formula": "SnSe", "space_group": "Pnma", "share_of_atoms": 0.75, "formation_energy_eV_per_atom": -0.478, "structure_is_from": "the Materials Project"}, {"formula": "SnTe", "space_group": "Fm-3m", "share_of_atoms": 0.25, "formation_energy_eV_per_atom": -0.283, "structure_is_from": "the Materials Project"}], "energy_above_that_mixture_meV_per_atom": 41}, "structure": {"cell": {"a": 7.427, "b": 4.283, "c": 7.551, "beta": 109.25}, "sites": [["Sn", "1a", 0, 0, 0], ["Sn", "1a", 0.4896, 0, 0.5107], ["Sn", "1b", 0.0229, 0.5, 0.5196], ["Sn", "1b", 0.5017, 0.5, 0.9975], ["Te", "1a", 0.7572, 0, 0.2783], ["Se", "1a", 0.2581, 0, 0.7799], ["Se", "1b", 0.2596, 0.5, 0.2904], ["Se", "1b", 0.7598, 0.5, 0.7889]], "relaxed_in": "r²SCAN+rVV10", "before_relaxation": {"source": "a calculated one from the Alexandria database", "space_group": "Pm", "cell": {"a": 7.517, "b": 4.334, "c": 7.646, "beta": 109.32}, "sites": [["Sn", "1a", 0, 0, 0], ["Sn", "1a", 0.4894, 0, 0.5105], ["Sn", "1b", 0.0246, 0.5, 0.5204], ["Sn", "1b", 0.5035, 0.5, 0.9979], ["Te", "1a", 0.7577, 0, 0.2793], ["Se", "1a", 0.2582, 0, 0.7806], ["Se", "1b", 0.2605, 0.5, 0.2896], ["Se", "1b", 0.761, 0.5, 0.7884]]}}, "notes_on_the_results": {"notes": ["DFT reaches this structure both by itself and after a learned potential has taken the relaxation's first steps. No distortion of lower symmetry was looked for, except any that an order of spins or orbitals brings, so the crystal may be unstable against one.", "The states at the Fermi level are averaged over about 0.1 eV. The mesh of k-points doesn't resolve so few, so they and the Sommerfeld coefficient are only rough.", "Through their 1 Te and 5 Se, Sn1 and Sn2 each share edges with 12 Sn, and corners with 6 Sn (Sn–Se/Te–Sn 173 to 174°). Through their 2 Te and 4 Se, Sn3 and Sn4 each share edges with 12 Sn, and corners with 6 Sn (Sn–Se/Te–Sn 174 to 176°).", "Another structure of this formula, one from the Materials Project in space group Pm too but with its atoms arranged differently, lies 27 meV per atom below the crystal. That structure has a formation energy of −0.415 eV per atom and 28.8 Å³ per atom, and is listed with 8 atoms in its primitive cell. On its own mesh of k-points, that structure's gap is 0.8 eV in r²SCAN+rVV10 (a full calculation, which looks between those k-points, may find it up to 1 eV narrower, or closed).", "No moments survive from a start with parallel spins.", "It has no gap, as the valence and conduction bands overlap, by at least 0.10 eV.", "With spin–orbit coupling it has no gap, as the valence and conduction bands overlap by at least 0.04 eV. Without it there is none, as they overlap by at least 0.10 eV. The two overlaps come from different k-points, so a change in them needn't all be the coupling's.", "Its bands, in r²SCAN+rVV10, touch or overlap only slightly, and that functional can close a real gap."]}, "run_times": {"relaxation_and_ground_state": ["The learned potential PET-MAD, first guess at the structure, which DFT may not use (8 atoms): 10 s on 4 vCPUs (AMD EPYC).", "Our DFT code, r²SCAN+rVV10 single point, 5 runs (8 atoms): from 7 s (54 k-points, light settings) to 32 s (48 k-points, spin-polarised) on 4 vCPUs (AMD EPYC), summing to 83 s.", "Our DFT code, r²SCAN+rVV10 relaxation, 2 runs (8 atoms): 7 s (48 k-points, 5 steps) and 17 s (80 k-points, 10 steps) on 16 vCPUs (AMD EPYC).", "Our DFT code, r²SCAN+rVV10 single point with band energies, 2 runs (8 atoms, 96 k-points): 13 s (bands at 65 k-points) and 16 s (bands at 145 k-points) on 16 vCPUs (AMD EPYC).", "Our DFT code, r²SCAN+rVV10 single point with band energies, 2 runs (8 atoms, 96 k-points): 23 s (bands at 16 k-points) and 28 s (bands at 43 k-points) on 4 vCPUs (AMD EPYC).", "Our DFT code, r²SCAN+rVV10 single point with density of states (8 atoms, 80 k-points, 640-point k-mesh for the density of states): 20 s on 16 vCPUs (AMD EPYC).", "Our DFT code, r²SCAN+rVV10+SOC single point with density of states (8 atoms, 80 k-points, 640-point k-mesh for the density of states): 3.8 min on 16 vCPUs (AMD EPYC).", "Our DFT code, r²SCAN+rVV10+SOC single point with band energies (8 atoms, 80 k-points, bands at 16 k-points): 22 s on 16 vCPUs (AMD EPYC).", "Together these used 95 vCPU-minutes."]}}